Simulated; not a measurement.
{"formula": "Ag3BiCd2O6", "space_group": "C2/m", "property": "point defect", "of": {"defect": "O vacancy", "site": ["O", "8j", 0.0926, 0.3454, 0.325]}, "method": {"name": "HSE06 supercell at one k-point, with the atoms held where r²SCAN left them after a search in PBEsol, and corrected for its size", "program": "VASP 6.6.1, with our DFT code for the band gap and the permittivities, and pydefect 0.10.1 for the correction", "known_error": "Seven anion vacancies' levels were 0.5 eV from measured ones on average; those tests had no host whose gap r²SCAN closes."}, "notes": ["VASP then ran HSE06 on one of the defect's structures and on the perfect cell, with the atoms held. Those are the states that were stable in r²SCAN or might become so, and the hybrid hasn't tested any other charge. The valence-band top is the perfect cell's highest level, moved by r²SCAN's step from its k-point to the true top, and the gap of 0.8 eV is HSE06's by our DFT code.", "The values leave out spin–orbit coupling.", "The remaining notes are on the crystal's structure and ground state.", "r²SCAN puts Cu's and Ag's filled d levels too high, so such a compound's gap is typically 0.8 to 1.5 eV too narrow, and can close."], "caution": "Some of these results are doubtful; see the notes after them.", "values": {"host_band_gap_eV": 0.75, "stable_charges": [0], "further_charges_may_be_stable": true, "transition_levels": []}, "structure": {"cell": {"a": 5.834, "b": 10.142, "c": 6.689, "beta": 107.87}, "sites": [["Ag", "2a", 0, 0, 0], ["Ag", "4g", 0, 0.3494, 0], ["Bi", "2d", 0, 0.5, 0.5], ["Cd", "4h", 0, 0.1669, 0.5], ["O", "4i", 0.1289, 0, 0.3252], ["O", "8j", 0.0926, 0.3454, 0.325]], "relaxed_in": "r²SCAN", "starting_structure": "a guess, made by putting other elements into another crystal's structure, and relaxing or resizing it with learned potentials"}, "ground_state": {"method": "r²SCAN", "program": "our DFT code", "energy_above_hull_meV_per_atom": 0, "magnetic_order": "none"}, "notes_on_the_results": {"notes": ["Charges from +2 to 0 were calculated, in a supercell of 48 atoms whose images lie 9.5 Å apart. There, at one mean-value k-point, away from Γ, VASP relaxed seven defect structures with PBEsol, and then, with r²SCAN, the best at each charge that the defect held. A relaxation stops, often at its first step in the second functional, once it is predicted to gain under 4 meV more in the first or 8 meV in the second, and that gain is counted. One that runs out of steps may have up to 50 meV left. The size correction (after Kumagai and Oba) uses a static permittivity of 7.0 to 9.0 by axis, from our DFT code's perturbation theory with r²SCAN. That functional gives this crystal next to no gap, so the permittivity is a rough one, from a coarse k-mesh that avoids the points of high symmetry, and with the response to a field in HSE06. Of two sites it is on the one that is lowest at a charge of +2, by 0.10 eV in PBEsol. Its other charges were started only there, and on another site its levels may differ.", "The defect is neutral at every Fermi level, with no level found in the gap. No positive state was found to be stable in the gap. No negative state was found to be stable in the gap.", "Counting from the valence-band top, the study from r²SCAN's energies, in the same gap, has no level in the gap.", "At a charge of 0, its nearest Ag (at first 2.07 Å away) moves by under 0.05 Å on average, its nearest Bi (at first 2.12 Å away) moves about 0.15 Å inwards, and its 2 nearest Cd (at first 2.31 Å away) move about 0.2 Å outwards.", "No run was made at a negative charge, since the search stops where PBEsol shows no level of the defect's own for more electrons, so such a state isn't ruled out.", "In r²SCAN the crystal's bands meet or nearly do, so its step to the valence-band top is rough."]}, "run_times": {"this_property": ["Our DFT code, r²SCAN single point (12 atoms, 48 k-points): 8 s on 4 vCPUs (AMD EPYC).", "Our DFT code, HSE06 single point with band energies, 2 runs (12 atoms, 100 k-points, bands at 5 k-points): 2.2 to 2.4 min each on 16 vCPUs (AMD EPYC).", "Our DFT code, HSE06 single point (12 atoms, 100 k-points): 90 s on 16 vCPUs (AMD EPYC).", "Our DFT code, r²SCAN single point with band energies (12 atoms, 100 k-points, bands at 4 k-points): 13 s on 4 vCPUs (AMD EPYC).", "Our DFT code, r²SCAN DFPT permittivity and Born charges with their ground state (12 atoms, 45 k-points): 2.7 min on 16 vCPUs (AMD EPYC).", "Our DFT code, HSE06 DFPT permittivity and Born charges with their ground state (12 atoms, 45 k-points): 27 min on 16 vCPUs (AMD EPYC).", "Our DFT code, r²SCAN DFPT Γ-point phonons with their ground state (12 atoms, 45 k-points): 15 min on 16 vCPUs (AMD EPYC).", "pydefect, finite-size charge corrections, 4 runs: 2 to 3 s each on 4 vCPUs (AMD EPYC), summing to 11 s.", "Its runs, timed or not, include those on the perfect crystal, and the semilocal search for the defect's structures."]}}